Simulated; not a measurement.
{"fragment": "RuCl2(CO)2", "formula": "RuC2O2Cl2", "face": "RuAl(100)", "about": "Part of a network of reactions for the thermal atomic layer deposition of RuAl on itself. The slab was cut from the crystal at rev-vdW-DF2's lattice (a = 2.993 Å), and is 8.8 Å thick, with its lowest 57% of atoms held and Al outermost. In rev-vdW-DF2 it had the lowest surface energy of 8 endings of 5 low-index faces that aren't polar, each in its smallest cell, at chemical potentials midway between those of the film's equilibria with its two neighbouring solids. In rev-vdW-DF2's tests of this slab with Cl, CO and an adatom, a finer k-mesh than the energies' moved an energy of adsorption by up to 0.02 eV (0.9%), a wider cell (where the site was the same) by 0.02 eV (0.9%), and more held layers by 0.02 eV (1.2%), where the percentages are of those energies' mean size.", "method": "Plane-wave PAW DFT. rev-vdW-DF2 made the structures and vibrations, from starts that learned potentials proposed, and r²SCAN+rVV10, optB88-vdW and RPBE are single points on those structures. optB88-vdW is close kin to rev-vdW-DF2, so their agreement shows little, and RPBE has no dispersion, so it binds large fragments too weakly. A star marks what is adsorbed. Each fragment is alone in its cell on a clean face, where a film that grows is crowded and rough. Energies are electronic, with no zero-point energy unless they say so. The slab is Al48Ru36, with its lowest 48 atoms held, in a cell of 1.07 nm² by 27.5 Å, with a dipole correction. Its k-mesh is 2×2 shifted for structures and 3×3 for energies, which are extrapolated from a Gaussian smearing of 0.2 eV. Each energy had a search for lower electronic states. rev-vdW-DF2's also tested for a magnet, and the other methods have spin only where it found one. Free molecules and solids were relaxed in rev-vdW-DF2 too, in cells and meshes of their own, and each method has one cutoff for them and the slab. Atoms count as bonded within 1.22 times the sum of their covalent radii plus 0.1 Å, and hollows of different stacking aren't told apart. Wavenumbers are with the slab held still, so by the reduced mass the stretch of a bond to one of its atoms is too low, by up to about half where that atom is much the lighter.", "search": "The learned potential PET-MAD relaxed 112 starts, which were made by docking it at random sites. It then tried 96 changes to the lowest. Another learned potential relaxed 144 more starts. DFT relaxed 5 of the proposed structures.", "known_errors": ["Against 9 binding energies of H, O and small molecules on Ru, Rh and Ir, derived from measurements, the mean absolute error was 0.33 eV (29% of the mean size) in rev-vdW-DF2, 0.49 (43%) in r²SCAN+rVV10, 0.33 (29%) in optB88-vdW and 0.29 (25%) in RPBE. In rev-vdW-DF2, all of them were too strong. RPBE's error is mostly that of NH₃ and two alkanes, which it binds too weakly or not at all. In rev-vdW-DF2, 7 differences between them of over 0.2 eV (0.61 on average) were 25% off, and 100% had the right sign. So rev-vdW-DF2 missed our pass mark (0.2 eV and 25%, with differences under 50% off and 85% right in sign). Trends between faces are barely tested. No measured case had a halogen, a precursor or a large ligand, or was on Mo or a compound.", "In all 26 whole reactions that were checked against tabulated enthalpies (of metal halides, carbonyls and RuO₄), all four methods put the way from the gaseous precursor to the film too far uphill, by a mean 1.6 to 1.9 eV a molecule (47% to 57% of the mean size). Their spread doesn't show this error, and how it's shared among the steps is unknown.", "A random 75 early fragments were searched again, about three times as hard and from another seed. In rev-vdW-DF2 that found a state over 0.1 eV lower (3% of a mean formation energy) in 6 of them, by at most 0.8 eV. The larger ones among them had had about 50 to 65 starts on PET-MAD, where later ones have 112."], "first_starts_that_became_something_else_on_PET-MAD": {"RuCl(CO)2* + Cl*": 14, "Ru(CO)2* + 2 Cl*": 3}, "formation_energy_eV": {"reaction": "Ru(solid) + 2 CH4(g) + 2 H2O(g) + 2 HCl(g) → RuCl2(CO)2* + 7 H2(g)", "rev-vdW-DF2": -0.48, "r²SCAN+rVV10": -0.1, "optB88-vdW": -0.87, "RPBE": 0.83, "range": "1.70 eV, 298% of their mean size (0.77 eV without RPBE)", "signs": "differ, but only by RPBE's"}, "in_rev-vdW-DF2": {"bonded": "Ru to 4 Al and 1 Ru; C to 4 Al and 1 Ru; O to 2 Al; Cl to 1 Al (×2)", "bonds_to_the_slab_Å": {"Ru1–Al(s)": [2.44, 2.44, 3.16, 3.16], "Ru1–Ru(s)": [3.08], "C2–Ru(s)": [2.12], "C2–Al(s)": [2.17, 2.17, 2.48, 2.48], "O3–Al(s)": [2.04, 2.04], "Cl6–Al(s)": [2.26], "Cl7–Al(s)": [2.26]}, "own_bonds_Å": {"Ru1–C2": 1.97, "C2–O3": 1.41, "Ru1–C4": 1.88, "C4–O5": 1.16, "Ru1–Cl6": 2.66, "Ru1–Cl7": 2.66}, "bader_charge_e": -3.63, "bader_charges_e": {"Ru1": -0.12, "C2": -0.47, "O3": -1.33, "C4": 0.92, "O5": -1.11, "Cl6": -0.77, "Cl7": -0.77}, "work_function_eV": {"clean": 3.36, "with_it": 4.91}, "d_band_centre_of_the_bonded_atoms_when_clean_eV": -1.24, "largest_move_of_a_slab_atom_Å": 0.2, "poses_and_their_eV_above_it_on_the_structures_mesh": [["Ru to 4 Al and 1 Ru; C to 4 Al and 1 Ru; O to 2 Al; Cl to 1 Al (×2)", 0.0], ["Ru to 4 Al; Cl to 1 Al (×2)", 0.06], ["Ru to 1 Al; O to 1 Al (×2); Cl to 1 Al (×2)", 0.16]], "structure_Å": "Ru1 0.00 0.00 1.75; C2 0.97 1.46 0.85; O3 1.68 2.52 1.45; C4 0.47 0.71 3.42; O5 0.79 1.19 4.43; Cl6 0.28 -2.56 2.41; Cl7 -2.47 -0.73 2.41; Ru(s) -0.47 -0.70 -1.21; Al(s) -0.02 -2.75 0.18; Al(s) -1.06 1.43 0.08; Al(s) 1.73 -0.42 0.08; Al(s) -2.53 -1.08 0.18; Ru(s) 1.14 1.71 -1.25; Al(s) 0.86 3.82 0.10; Al(s) 3.20 2.27 0.10"}, "run_times": ["a search for a fragment's poses with the learned potential PET-MAD (91 atoms): 644 s on 16 vCPUs (AMD EPYC).", "relaxations with a learned potential, and not DFT (91 atoms): 29 s on one shared H100.", "rev-vdW-DF2 relaxation of a slab, 6 runs (84 to 91 atoms): 28 to 525 s each on 16 vCPUs (AMD EPYC, Intel Xeon).", "rev-vdW-DF2 single point on a slab, with a search for lower electronic states, 4 runs (84 to 91 atoms): 16 to 584 s each on 16 vCPUs (AMD EPYC, Intel Xeon).", "r²SCAN+rVV10 single point on a slab, with a search for lower electronic states, 2 runs (84 to 91 atoms): 104 to 105 s each on 16 vCPUs (AMD EPYC).", "optB88-vdW single point on a slab, with a search for lower electronic states, 2 runs (84 to 91 atoms): 30 to 37 s each on 16 vCPUs (AMD EPYC).", "RPBE single point on a slab, with a search for lower electronic states, 2 runs (84 to 91 atoms): 25 to 71 s each on 16 vCPUs (AMD EPYC).", "rev-vdW-DF2 force constants of an adsorbate by finite differences in the DFT code, 2 runs (91 atoms): 196 to 915 s each on 16 vCPUs (AMD EPYC, Intel Xeon)."]}